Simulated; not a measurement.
{"formula": "Ca2AtBr3", "space_group": "R-3m", "property": "relaxed structure and formation energy", "method": {"name": "r²SCAN+rVV10", "program": "our DFT code", "known_error": "On layered crystals in our tests, it missed measured formation enthalpies by 0.08 eV per atom and volumes by 1.9% on average."}, "notes": ["A learned potential took the relaxation's first steps, and DFT finished it. No distortion of lower symmetry was looked for, except any that an order of spins or orbitals brings, so the crystal may be unstable against one.", "The values with spin–orbit coupling rest on a further run, with no atom moved. All the others leave it out. In our tests on six compounds, our DFT code and VASP differed by 0.01 eV per atom on average in the coupling's effect on the formation energy.", "The hull is built from a list of measured and predicted phases of these elements, in the same method. Most of those were relaxed by a learned potential and then loosely by DFT, which in a few left the potential's cell as it was.", "A label such as Ca1 counts that element's sites, in the structure's order.", "Our list of phases has no other structure of this formula, so none was compared.", "Nearly all the compounds of At from which the hull is built are copies of like elements' compounds, so a missing competing phase is likelier than usual.", "Spin–orbit coupling, left out unless a result names it, is strong in At. In our r²SCAN tests it raised four astatides' formation energies by 0.2 eV per At atom, lowered KAtF₄'s by as much, and narrowed the astatides' gaps by up to 0.9 eV.", "Astatine has no stable isotope, so this crystal is radioactive.", "The gap of a halide in r²SCAN+rVV10 is typically 25 to 35% too narrow, by our tests.", "With spin–orbit coupling a gap in r²SCAN+rVV10 is usually too narrow, so it needn't be nearer the real one than the gap without."], "values": {"formation_energy_eV_per_atom": -2.109, "energy_above_hull_meV_per_atom": 10, "band_gap_eV": 4.07, "gap_is_direct": true, "least_direct_gap_eV": 4.07, "density_g_per_cm3": 4.11, "volume_Å3_per_atom": 35.64, "magnetic_order": "none", "formation_energy_with_spin_orbit_eV_per_atom": -2.067, "band_gap_with_spin_orbit_eV": 3.42, "least_direct_gap_with_spin_orbit_eV": 3.42, "dimensions_of_bonding": 2, "is_polar": false, "nearest_neighbours_Å": {"Ca–Br": 2.89, "Ca–At": 3.19}, "neighbours": {"Ca1": "6 Br at 2.93 Å [CaBr₆ octahedron, angles 84 to 96°]", "Ca2": "4 Br at 2.89 Å and 2 At at 3.19 Å [CaBr₄At₂ octahedron, angles 85 to 95°]", "At": "3 Ca at 3.19 Å", "Br": "3 Ca (2 at 2.89 and 1 at 2.93 Å)"}, "lowest_mixture_of_other_formulas": [{"formula": "CaBr2", "space_group": "R-3m", "share_of_atoms": 0.75, "formation_energy_eV_per_atom": -2.298, "structure_is_from": "Alexandria"}, {"formula": "CaAt2", "space_group": "P-3m1", "share_of_atoms": 0.25, "formation_energy_eV_per_atom": -1.583, "structure_is_by_analogy": true}], "energy_above_that_mixture_meV_per_atom": 10}, "structure": {"cell": {"a": 8.592, "c": 20.07}, "sites": [["Ca", "3a", 0, 0, 0], ["Ca", "9e", 0.5, 0, 0], ["At", "6c", 0, 0, 0.2331], ["Br", "18h", 0.1649, 0.8351, 0.5913]], "relaxed_in": "r²SCAN+rVV10", "before_relaxation": {"source": "a guess, made by putting other elements into another crystal's structure, with its cell estimated from like compounds, by learned potentials and a fit to DFT's volumes", "space_group": "R-3m", "cell": {"a": 8.655, "c": 21.532}, "sites": [["Ca", "3a", 0, 0, 0], ["Ca", "9e", 0.5, 0, 0], ["At", "6c", 0, 0, 0.2339], ["Br", "18h", 0.1643, 0.8357, 0.5971]]}}, "notes_on_the_results": {"notes": ["Through its 6 Br, Ca1 shares edges with 6 Ca. Through its 4 Br, Ca2 shares edges with 2 Ca, and corners with 4 Ca (Ca–Br–Ca 96°). That count leaves out At.", "The strongest bonds, judged by their lengths, form layers, and the shortest contact between those is At–Br at 4.04 Å.", "The formation energy is relative to fcc Ca, solid At₂ (a calculated form, as the solid has never been made) and solid Br₂.", "The CaBr₂ in the mixture lies 7 meV per atom below a measured form, which is in space group Pnnm (COD 4031227).", "The relaxed crystal is itself among the listed phases, one built by analogy with a form of Ca₂IBr₃.", "No moments survive from a start with parallel spins.", "The band gap is direct, at Γ."]}, "run_times": {"relaxation_and_ground_state": ["The learned potential PET-MAD, first guess at the structure, which DFT may not use (12 atoms): 12 s on 4 vCPUs (Intel Xeon).", "Our DFT code, r²SCAN+rVV10 single point, 2 runs (12 atoms): 16 s (16 k-points) and 78 s (3×3×3 k-mesh, spin-polarised) on 4 vCPUs.", "Our DFT code, r²SCAN+rVV10 relaxation (12 atoms, 3×3×3 k-mesh, 14 steps): 5.2 min on 4 vCPUs (Intel Xeon).", "Our DFT code, r²SCAN+rVV10 relaxation (12 atoms, 98 k-points, 2 steps): 18 s on 16 vCPUs (AMD EPYC).", "Our DFT code, r²SCAN+rVV10 single point with band energies (12 atoms, 3×3×3 k-mesh, bands at 35 k-points): 11 s on 16 vCPUs (AMD EPYC).", "Our DFT code, r²SCAN+rVV10 single point with band energies (12 atoms, 3×3×3 k-mesh, bands at 3 k-points): 18 s on 4 vCPUs (AMD EPYC).", "Our DFT code, r²SCAN+rVV10+SOC single point with band energies, 2 runs (12 atoms, 16 k-points): 25 s (bands at 7 k-points) and 93 s (with a search for the band edges over many further k-points) on 16 vCPUs (AMD EPYC).", "Together these used 68 vCPU-minutes."]}}